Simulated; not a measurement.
{"about": "The threshold displacement energy is the least kinetic energy that one atom of a crystal has to be given for a defect to be left behind. It decides which ions and electrons damage the crystal in plasma etching, ion implantation and electron microscopy, and it depends strongly on the direction of the kick.", "case": "O, bonded to 2 Ga and 2 Zn, in InGaZnO4 (layered, Ga/Zn-ordered structure), kicked in one direction (about 3° off [−1 0 0], 58° from pointing at a bonded neighbour)", "series": ["Displacing O, bonded to 2 Ga and 2 Zn, in InGaZnO4 (layered, Ga/Zn-ordered structure), as the kick's direction (indexed in axes of about 5.8, 3.3 and 8.6 Å) changes", "Displacing an atom Q, bonded to 2 X and 2 Z, in crystals AXZQ4 of the layered, Ga/Zn-ordered structure, with the kick's direction fixed (about 3° off [−1 0 0], 58° from pointing at a bonded neighbour), as the crystal changes"], "method": "Born–Oppenheimer molecular dynamics in r²SCAN, in VASP (plane waves to 400 eV, the PAW files In_d_GW, Ga_d_GW, Zn_GW, O_GW_new, the Γ point alone, no spin, and Gaussian smearing of 0.1 eV), in a cell of 182 atoms at the lattice constants of r²SCAN. One atom of the relaxed crystal is given the kick, and our own velocity Verlet integrator moves the atoms on VASP's forces. Friction on the half of the atoms that lie farthest from the kick stands in for the rest of the crystal. A trajectory ends once every atom is back on a site of its own element, though not necessarily its first one, or once the damage has stopped changing. What is left is then relaxed, and counts as damage if an atom is still out of place and the cell lies over 0.5 eV above the perfect one. The kick is raised in strides of 20%, or more while no atom gets far, and the first stride that leaves damage is halved. Where an atom first went over 1.8 bonds and came back, at under two thirds of the threshold, the kicks 9.5% on either side are tried too. In this direction the damage was watched three times as long as in others, since that of one kick had healed, or seemed to change, after the usual time. This ordered crystal stands in for the films in chips, which are mostly amorphous.", "limits": "The nuclei are classical and start at rest, with no thermal or zero-point motion, which would blur the threshold. The electrons stay in their lowest state without spin, so excited states and doping play no part. The cell as a whole is neutral, though a vacancy and an interstitial in it can take opposite charges. Damage counts as lasting if it's still there at the end, however small the barrier to its healing, so much of it may not survive at room temperature. A stronger kick doesn't always leave more damage, and a narrow window of damage can be missed between the kicks that were tried, or below them.", "tests_of_the_method": "The cell's size, the friction and the rules for ending a trajectory were tested without DFT, on 180 thresholds in eight classical models of Si, diamond, SiC, GaN, CdTe, quartz and MgO, against longer runs in cells of about 4,000 atoms with no friction, and with the damage relaxed in both. Of the thresholds for any damage, 60% were the same and 86% within 20%, but 8% differed by over a factor of 1.5, and those for a vacancy and an interstitial did about as well. In the same models a search in steps of 9.5% found a lower window of damage in a tenth of the cases, a median 30% lower. The PAW files' errors at short range are from two free atoms' energy in r²SCAN, in VASP at 400 eV, less that with all electrons, in PySCF. Of 24 relaxed vacancy–interstitial pairs that were drawn at random (in Al2O3, AlN, GaAs, Ge, MgO, Si3N4, SiC, SiGe, SiO2), and run for 0.5 ps at about 250 K, 24 lasted. ", "lab_check": "In oxides this method missed its check against measurements. It sets r²SCAN's least threshold for a vacancy and an interstitial, over 10 to 16 directions, against one study's least threshold for each atom, as measured by irradiation with electrons: Al in Al2O3, 16.4 against 18 eV (−9%, Radiation Effects 74, 181 (1983)); O in Al2O3, 21.6 against 76 eV (−72%, Radiation Effects 74, 181 (1983)); O in MgO, 19.7 against 49 eV (−60%, J. Chem. Phys. 90, 807 (1989)). Other measurements for O in Al2O3 run from 40 to 90 eV. The median error is 60%, against a pass mark of 25%. Of the 3 pairs whose measured values differ by a factor of 1.5 or more, 3 are in the right order, against a mark of 80%, and the error in their log ratios is 81% of those ratios' size, against a mark of 50%. That is 3 of the 6 atoms that were planned, and the rest were left out for their cost and their little use in chips. Our damage may be among any element and has to last only a picosecond or less, whereas a measurement is put down to one element, and sees only defects that last far longer. The cause of the miss isn't known. These lowest pairs were each run for 0.5 ps at about 280 K and at 890 K. That of O in Al2O3 healed in one of its two runs, but the next lowest, at 23.7 eV, lasted, as did the other two.", "crystal_in_r²SCAN": {"name": "InGaZnO4 (layered, Ga/Zn-ordered structure)", "axes_in_which_directions_are_indexed_Å": {"a": [5.763, 0.0, 0.001], "b": [0.0, 3.3, 0.0], "c": [0.002, 0.0, 8.599]}, "volume_per_atom_Å³": 11.68, "masses_Da": {"In": 114.82, "Ga": 69.72, "Zn": 65.38, "O": 16.0}, "shortest_distance_between_the_supercell's_images_Å": 13.2, "the_struck_atom's_bonds_Å": {"Ga": [1.88, 2.16], "Zn": [1.97, 1.98]}, "the_struck_atom's_Bader_charge": -1.29, "mean_Bader_charges": {"In": 1.94, "Ga": 1.92, "Zn": 1.32, "O": -1.29}}, "direction": {"name": "about 3° off [−1 0 0], 58° from pointing at a bonded neighbour", "unit_vector": [-0.999, 0.032, -0.041], "atoms_near_its_line": [{"element": "Zn", "ahead_Å": 0.95, "aside_Å": 1.73}, {"element": "Zn", "ahead_Å": 1.05, "aside_Å": 1.67}, {"element": "O", "ahead_Å": 2.93, "aside_Å": 1.76}, {"element": "O", "ahead_Å": 3.04, "aside_Å": 1.57}, {"element": "Ga", "ahead_Å": 3.89, "aside_Å": 0.48}, {"element": "O", "ahead_Å": 3.99, "aside_Å": 1.7}]}, "threshold_displacement_energy_in_r²SCAN": {"for_any_lasting_damage": {"eV": 34.2, "between_eV": [32.6, 35.7]}, "for_a_vacancy_and_an_interstitial": {"eV": 34.2, "between_eV": [32.6, 35.7]}, "about": "Each is the middle of the two kicks that it lies between. The second needs an empty site: one that is left over when as many sites as possible are each given an atom of their own, within 0.8 of their shortest bond, or 0.65 for an atom of another element that has a nearer site. The second is usually sought up to three times the first, or 153 eV. The first also counts switched bonds and swapped atoms, if they cost over 0.5 eV. Either counts damage among any of the crystal's elements, and not only the struck one."}, "kicks_tried_in_r²SCAN": [{"kick_eV": 11.9, "outcome": "no damage: the crystal healed", "farthest_move_of_the_struck_atom_Å": 2.48, "most_kinetic_energy_of_another_atom_eV": 0.7, "fs": 91, "steps": 53, "drift_in_energy_as_percent_of_the_kick": -1.3}, {"kick_eV": 14.3, "outcome": "no damage: the crystal healed", "farthest_move_of_the_struck_atom_Å": 2.6, "most_kinetic_energy_of_another_atom_eV": 0.8, "fs": 142, "steps": 73, "drift_in_energy_as_percent_of_the_kick": -1.3}, {"kick_eV": 17.2, "outcome": "no damage: the crystal healed", "farthest_move_of_the_struck_atom_Å": 2.7, "most_kinetic_energy_of_another_atom_eV": 1.8, "fs": 243, "steps": 104, "drift_in_energy_as_percent_of_the_kick": -2.4}, {"kick_eV": 20.6, "outcome": "no damage: the crystal healed", "farthest_move_of_the_struck_atom_Å": 3.01, "most_kinetic_energy_of_another_atom_eV": 3.3, "fs": 278, "steps": 120, "drift_in_energy_as_percent_of_the_kick": -3.4}, {"kick_eV": 24.8, "outcome": "no damage: the crystal healed", "farthest_move_of_the_struck_atom_Å": 4.28, "most_kinetic_energy_of_another_atom_eV": 5.1, "fs": 1082, "steps": 340, "drift_in_energy_as_percent_of_the_kick": -10.5}, {"kick_eV": 29.7, "outcome": "no damage: the crystal healed", "farthest_move_of_the_struck_atom_Å": 4.95, "most_kinetic_energy_of_another_atom_eV": 7.3, "fs": 753, "steps": 262, "drift_in_energy_as_percent_of_the_kick": -7.8}, {"kick_eV": 32.6, "outcome": "no damage: the crystal healed, after 3 O atoms had changed places", "farthest_move_of_the_struck_atom_Å": 4.92, "most_kinetic_energy_of_another_atom_eV": 8.7, "fs": 526, "steps": 221, "drift_in_energy_as_percent_of_the_kick": -5.0}, {"kick_eV": 35.7, "outcome": "damage (empty sites: 1 O; atoms between sites or sharing one: 2 O)", "farthest_move_of_the_struck_atom_Å": 4.92, "most_kinetic_energy_of_another_atom_eV": 10.0, "stored_energy_eV": 6.2, "fs": 1767, "steps": 538, "drift_in_energy_as_percent_of_the_kick": -11.2}], "course_of_the_weakest_damaging_kick_in_r²SCAN": {"kick_eV": 35.7, "columns": ["fs", "the struck atom's distance from its site, Å", "its kinetic energy, eV", "the cell's potential energy, eV"], "rows": [[2.71, 0.56, 33.95, 1.74], [3.8, 0.78, 32.97, 2.72], [5.47, 1.11, 31.77, 3.88], [8.33, 1.66, 30.07, 5.4], [12.48, 2.42, 24.86, 10.13], [19.08, 2.98, 9.53, 15.43], [28.19, 2.95, 12.21, 13.16], [41.51, 3.48, 10.51, 15.93], [62.03, 4.75, 3.23, 23.5], [93.66, 4.79, 0.48, 21.4], [139.76, 4.63, 0.42, 24.12], [210.19, 3.99, 0.06, 21.45], [312.07, 3.88, 0.06, 18.29], [469.57, 3.88, 0.04, 15.98], [702.06, 3.8, 0.07, 11.89], [1054.55, 3.86, 0.01, 8.92], [1579.53, 3.82, 0.0, 7.0]], "highest_potential_energy": {"eV": 26.28, "as_percent_of_the_kick": 74, "fs": 16.4, "the_struck_atom's_distance_from_its_site_Å": 2.93}, "most_kinetic_energy_of_another_atom": {"element": "Ga", "eV": 10.01, "fs": 21.0}, "closest_approaches_Å": {"Ga–Ga": 2.89, "Ga–In": 2.31, "Ga–O": 1.18, "Ga–Zn": 2.5, "In–In": 2.89, "In–O": 1.69, "In–Zn": 2.78, "O–O": 1.34, "O–Zn": 1.66, "Zn–Zn": 2.84}, "error_of_the_PAW_files_for_two_free_atoms_that_close_as_percent_of_the_kick": {"Ga–O": 0.6, "In–O": 0.1, "O–O": 0.1, "O–Zn": 0.2}}, "what_it_leaves_in_r²SCAN": {"kick_eV": 35.7, "the_struck_atom_ends": "sharing a site of O with an atom of O, 3.8 Å from its start", "empty_sites": [{"element": "O", "from_the_struck_atom's_site_Å": 0.0}], "atoms_out_of_place": 2, "those_atoms": [{"atom": "the struck O (number 6)", "moved_Å": 3.76, "nearest_site": "O", "from_that_site_Å": 0.74, "from_the_nearest_empty_site_or_its_periodic_image_Å": 3.76, "shares_that_site_with_number": 149, "neighbours_Å": [["O", 1.44], ["Ga", 1.88], ["In", 2.17]]}, {"atom": "another O (number 149)", "moved_Å": 0.73, "nearest_site": "O", "from_that_site_Å": 0.73, "from_the_nearest_empty_site_or_its_periodic_image_Å": 4.28, "shares_that_site_with_number": 6, "neighbours_Å": [["O", 1.44], ["In", 2.12], ["In", 2.12]]}], "atoms_that_took_a_like_atom's_site": 0, "stored_energy_eV": 6.2, "stored_as_percent_of_the_kick": 17}, "energies_by_method": {"about": "Single points in VASP, without spin, on the r²SCAN structures from the kick of 35.7 eV, each less the perfect cell's energy in the same method. They show how far the methods agree on the energies behind the threshold, and aren't thresholds themselves.", "potential_energy_of_its_highest_frame": {"r²SCAN": {"eV": 26.28}, "PBEsol": {"eV": 24.7, "percent_over_r²SCAN": -6.0}, "RPBE": {"eV": 25.52, "percent_over_r²SCAN": -2.9}, "HSE06": {"eV": 26.6, "percent_over_r²SCAN": 1.2}, "with_other_settings": {"r²SCAN on four k-points": {"eV": 26.62, "percent_over_r²SCAN": 1.3}, "r²SCAN at 900 eV, with the PAW files In_d_GW, Ga_d_GW, Zn_sv_GW, O_h_GW": {"eV": 26.71, "percent_over_r²SCAN": 1.6}}, "the_methods_agree_on_its_sign": true}, "energy_stored_in_the_relaxed_damage": {"r²SCAN": {"eV": 6.2}, "PBEsol": {"eV": 5.45, "percent_over_r²SCAN": -12.1}, "RPBE": {"eV": 5.7, "percent_over_r²SCAN": -8.0}, "HSE06": {"eV": 6.29, "percent_over_r²SCAN": 1.4}, "with_other_settings": {"r²SCAN on four k-points": {"eV": 6.54, "percent_over_r²SCAN": 5.5}, "r²SCAN at 900 eV, with the PAW files In_d_GW, Ga_d_GW, Zn_sv_GW, O_h_GW": {"eV": 6.24, "percent_over_r²SCAN": 0.7}}, "the_methods_agree_on_its_sign": true}, "spin": "In r²SCAN, a start from parallel moments on the atoms around the damage finds no lower state with spin."}, "projectiles_from_r²SCAN's_threshold_for_any_damage": {"about": "The least energy with which each could hand a free atom of this element 34.2 eV, in one head-on collision. These aren't a real ion's thresholds: it loses energy on its way in and pushes on several atoms at once, but in a compound can hand on more by way of another element's atom.", "ions_eV": {"H": 153.0, "He": 53.4, "B": 35.5, "F": 34.5, "Ar": 41.9, "As": 59.0, "Xe": 88.3}, "electron_keV": 207.0}, "structures": {"about": "Lengths are in Å, positions are Cartesian, and atoms are counted from 0.", "primitive_cell": {"symbols": ["In", "In", "Ga", "Ga", "Zn", "Zn", "O", "O", "O", "O", "O", "O", "O", "O"], "cell": [[5.7629, 0.0, 0.0012], [0.0, 3.3002, 0.0], [-2.0026, 0.0, 8.5986]], "positions": [[1.8802, 1.6501, 4.2999], [4.7616, 0.0, 4.3005], [-0.0501, 1.6501, 7.3654], [3.8104, 1.6501, 1.2344], [2.8194, 0.0, 7.2937], [0.9409, 0.0, 1.3061], [1.958, 1.6501, 0.9223], [1.8024, 1.6501, 7.6775], [3.8109, 1.6501, 3.1772], [-0.0506, 1.6501, 5.4226], [4.7297, 0.0, 1.0303], [-0.9694, 0.0, 7.5695], [0.902, 0.0, 3.2909], [2.8583, 0.0, 5.3089]]}, "struck_atom_of_the_primitive_cell": 6, "supercell_in_primitive_vectors": [[-2, -1, -1], [1, -2, -1], [1, -3, 1]], "struck_atom_of_the_supercell": {"number": 6, "starts_at": [-1.802, -8.25, -7.673]}, "supercell_after_the_kick_of_35.7_eV": {"symbols": ["In", "In", "Ga", "Ga", "Zn", "Zn", "O", "O", "O", "O", "O", "O", "O", "O", "In", "In", "Ga", "Ga", "Zn", "Zn", "O", "O", "O", "O", "O", "O", "O", "O", "In", "In", "Ga", "Ga", "Zn", "Zn", "O", "O", "O", "O", "O", "O", "O", "O", "In", "In", "Ga", "Ga", "Zn", "Zn", "O", "O", "O", "O", "O", "O", "O", "O", "In", "In", "Ga", "Ga", "Zn", "Zn", "O", "O", "O", "O", "O", "O", "O", "O", "In", "In", "Ga", "Ga", "Zn", "Zn", "O", "O", "O", "O", "O", "O", "O", "O", "In", "In", "Ga", "Ga", "Zn", "Zn", "O", "O", "O", "O", "O", "O", "O", "O", "In", "In", "Ga", "Ga", "Zn", "Zn", "O", "O", "O", "O", "O", "O", "O", "O", "In", "In", "Ga", "Ga", "Zn", "Zn", "O", "O", "O", "O", "O", "O", "O", "O", "In", "In", "Ga", "Ga", "Zn", "Zn", "O", "O", "O", "O", "O", "O", "O", "O", "In", "In", "Ga", "Ga", "Zn", "Zn", "O", "O", "O", "O", "O", "O", "O", "O", "In", "In", "Ga", "Ga", "Zn", "Zn", "O", "O", "O", "O", "O", "O", "O", "O", "In", "In", "Ga", "Ga", "Zn", "Zn", "O", "O", "O", "O", "O", "O", "O", "O"], "cell": [[-9.5233, -3.3002, -8.601], [7.7656, -6.6004, -8.5974], [3.7603, -9.9006, 8.5998]], "positions": [[-1.89, -8.25, -4.23], [1.0, -9.92, -4.26], [-3.82, -8.26, -1.23], [0.1, -8.25, -7.28], [-0.94, -9.91, -1.28], [-2.74, -9.78, -7.29], [-1.18, -8.26, -11.38], [-1.97, -8.26, -0.94], [0.03, -8.25, -5.37], [-3.83, -8.26, -3.17], [1.0, -9.92, -7.47], [-4.73, -9.91, -1.01], [-2.83, -9.87, -5.32], [-0.91, -9.92, -3.27], [-1.88, -4.95, -4.3], [1.0, -6.59, -4.27], [-3.8, -4.96, -1.23], [0.05, -4.95, -7.33], [-0.94, -6.61, -1.28], [-2.76, -6.7, -7.29], [-1.79, -4.99, -7.64], [-1.96, -4.96, -0.92], [0.05, -4.94, -5.39], [-3.8, -4.97, -3.18], [0.99, -6.57, -7.47], [-4.73, -6.6, -1.03], [-2.84, -6.63, -5.32], [-0.9, -6.59, -3.27], [3.86, -14.87, -4.29], [6.79, -16.49, -4.3], [1.96, -14.88, -1.24], [5.81, -14.85, -7.36], [4.82, -16.51, -1.33], [2.95, -16.51, -7.33], [3.96, -14.85, -7.67], [3.81, -14.88, -0.94], [5.81, -14.86, -5.43], [1.91, -14.9, -3.19], [6.74, -16.5, -7.59], [1.06, -16.54, -0.91], [2.89, -16.53, -5.32], [4.89, -16.51, -3.32], [3.88, -11.57, -4.29], [6.76, -13.21, -4.3], [1.95, -11.56, -1.2], [5.83, -11.56, -7.35], [4.81, -13.2, -1.3], [2.94, -13.2, -7.28], [3.97, -11.56, -7.66], [3.81, -11.55, -0.92], [5.81, -11.56, -5.41], [1.95, -11.57, -3.15], [6.74, -13.21, -7.57], [1.05, -13.23, -1.02], [2.88, -13.22, -5.29], [4.85, -13.22, -3.29], [1.88, -11.55, 4.3], [4.75, -13.19, 4.32], [-0.06, -11.56, 7.36], [3.81, -11.55, 1.24], [2.82, -13.21, 7.29], [0.96, -13.23, 1.31], [1.96, -11.57, 0.93], [1.8, -11.55, 7.67], [3.81, -11.54, 3.17], [-0.04, -11.55, 5.42], [4.71, -13.2, 1.02], [-0.96, -13.22, 7.56], [0.92, -13.21, 3.29], [2.85, -13.19, 5.32], [3.85, -8.28, -4.27], [6.75, -9.91, -4.28], [1.96, -8.25, -1.2], [5.8, -8.27, -7.42], [4.82, -9.9, -1.29], [2.96, -9.92, -7.27], [3.94, -8.25, -7.69], [3.82, -8.23, -0.92], [5.76, -8.32, -5.47], [1.93, -8.26, -3.15], [6.74, -9.91, -7.58], [1.04, -9.91, -1.01], [2.89, -9.92, -5.28], [4.86, -9.92, -3.28], [1.89, -8.24, 4.28], [4.75, -9.89, 4.29], [-0.07, -8.24, 7.36], [3.84, -8.24, 1.22], [2.82, -9.91, 7.27], [0.94, -9.91, 1.3], [1.97, -8.26, 0.93], [1.81, -8.25, 7.67], [3.81, -8.24, 3.17], [-0.03, -8.24, 5.42], [4.74, -9.9, 1.03], [-0.98, -9.91, 7.53], [0.91, -9.89, 3.28], [2.86, -9.89, 5.3], [3.86, -4.95, -4.28], [6.67, -6.66, -4.49], [1.97, -4.95, -1.2], [5.78, -4.95, -7.44], [4.85, -6.58, -1.33], [2.95, -6.58, -7.27], [3.92, -4.94, -7.74], [3.83, -4.94, -0.93], [5.68, -4.95, -5.53], [1.95, -4.94, -3.15], [6.72, -6.61, -7.55], [1.04, -6.6, -1.01], [2.89, -6.61, -5.29], [4.83, -6.64, -3.31], [1.88, -4.93, 4.29], [4.76, -6.59, 4.27], [-0.07, -4.94, 7.35], [3.85, -4.94, 1.24], [2.82, -6.59, 7.27], [0.96, -6.6, 1.3], [1.99, -4.95, 0.93], [1.8, -4.94, 7.66], [3.81, -4.94, 3.18], [-0.05, -4.94, 5.42], [4.77, -6.59, 1.05], [-0.99, -6.59, 7.53], [0.9, -6.59, 3.29], [2.86, -6.59, 5.29], [1.87, -1.63, 4.33], [4.76, -3.3, 4.29], [-0.05, -1.62, 7.35], [3.83, -1.66, 1.24], [2.81, -3.28, 7.3], [0.95, -3.3, 1.32], [1.97, -1.65, 0.93], [1.8, -1.61, 7.65], [3.81, -1.64, 3.18], [-0.09, -1.6, 5.41], [4.77, -3.3, 1.06], [-0.96, -3.27, 7.57], [0.89, -3.27, 3.3], [2.85, -3.29, 5.31], [1.98, 1.65, 4.16], [4.79, -0.01, 4.3], [0.02, 1.66, 7.61], [3.83, 1.64, 1.19], [2.83, 0.02, 7.27], [0.94, -0.02, 1.29], [1.97, 1.64, 0.96], [1.88, 1.65, 7.93], [3.88, 1.65, 3.14], [-0.77, 1.66, 5.31], [4.75, -0.02, 1.01], [-0.94, 0.05, 7.69], [0.88, 0.02, 3.3], [2.9, 0.02, 5.29], [7.6, -11.53, 4.3], [10.43, -13.14, 4.09], [5.72, -11.56, 7.37], [9.56, -11.53, 1.17], [8.61, -13.21, 7.25], [6.68, -13.19, 1.32], [7.7, -11.55, 0.9], [7.57, -11.58, 7.67], [9.52, -11.48, 3.12], [5.69, -11.53, 5.43], [10.48, -13.18, 1.05], [4.79, -13.2, 7.58], [6.63, -13.2, 3.29], [8.58, -13.16, 5.27], [7.64, -8.25, 4.29], [10.51, -9.9, 4.34], [5.71, -8.26, 7.35], [9.58, -8.24, 1.27], [8.59, -9.92, 7.3], [6.72, -9.87, 1.28], [7.74, -8.21, 0.96], [7.56, -8.27, 7.68], [9.57, -8.26, 3.21], [5.71, -8.24, 5.41], [10.49, -9.88, 1.0], [4.79, -9.9, 7.58], [6.65, -9.88, 3.28], [8.6, -9.9, 5.32]]}}, "run_times": ["r²SCAN relaxation of the crystal's own cell in VASP (14 atoms): 1,549 s on 16 vCPUs (Intel Xeon).", "r²SCAN relaxation in VASP (182 atoms): 1,929 s on 32 vCPUs (Intel Xeon).", "a leg of a r²SCAN trajectory in VASP, 43 runs (182 atoms): 1,057 to 10,138 s each on 32 vCPUs (AMD EPYC, Intel Xeon).", "r²SCAN relaxation after a trajectory, in VASP (182 atoms): 1,559 s on 32 vCPUs (Intel Xeon).", "single points in VASP (r²SCAN, PBEsol, RPBE), 3 runs (182 atoms): 899 to 1,148 s each on 32 vCPUs (AMD EPYC).", "single point in VASP (r²SCAN), 7 runs (182 atoms): 2,283 to 4,026 s each on 32 vCPUs (AMD EPYC, Intel Xeon).", "single points in VASP (r²SCAN, HSE06), 3 runs (182 atoms): 8,357 to 10,092 s each on 32 vCPUs (AMD EPYC, Intel Xeon).", "r²SCAN single point in VASP, with Bader's charges by critic2 (182 atoms): 679 s on 32 vCPUs (Intel Xeon)."]}